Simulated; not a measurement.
{"formula": "Tl3Pb2UTe6", "space_group": "C2/m", "property": "magnetic ground state among collinear orders", "method": {"name": "r²SCAN+rVV10", "program": "dft", "known_error": "On compounds of Ce, Yb and the actinides in our tests, it told rightly whether a magnet has a net moment or is an antiferromagnet in 29 of 41, and gave moments to 30 of 43 that have no magnetic order. Its competing phases and elements may have used any of our builds. Put on one zero, their energies agreed within 0.13 meV per atom in nine of ten, but about one magnetic run in fifty ended in another state."}, "notes": ["The moments are spins alone, and a site's is that within a sphere whose radius is about 0.4 of its atom's shortest bond.", "A label such as Te1 counts that element's sites, in the structure's order.", "The values with spin–orbit coupling rest on a further run, with no atom moved and the spins started along c. All the others leave it out. A small change in an actinide's spin doesn't show that the coupling matters little.", "A partly filled 5f shell has several states in r²SCAN, and a calculation can end in one that is up to 0.1 eV per atom above the lowest, with another gap and another ranking of the magnetic orders.", "The moments on uranium are the spins alone, without the orbital moment, which opposes the spin and is usually as large or larger. The real moments on uranium, and their order, may be quite different, or they may vanish.", "The fillings of the 5f orbitals in these states weren't compared, so some of the difference between them may not be a coupling of the spins.", "With moments on an open 5f shell, the gap in r²SCAN+rVV10 was typically one to two thirds of HSE06's in our tests, both without spin–orbit coupling, which may narrow them."], "caution": "Some of these results are doubtful; see the notes after them.", "structure": {"cell": {"a": 7.933, "b": 13.613, "c": 8.252, "beta": 108.35}, "sites": [["Tl", "2a", 0, 0, 0], ["Tl", "4g", 0, 0.3269, 0], ["Pb", "4h", 0, 0.1652, 0.5], ["U", "2d", 0, 0.5, 0.5], ["Te", "4i", 0.2678, 0, 0.7299], ["Te", "8j", 0.2283, 0.3441, 0.7198]], "relaxed_in": "r²SCAN+rVV10", "starting_structure": "a calculated one from the Alexandria database"}, "values": {"magnetic_order": "antiferromagnetic", "kind_of_order_is_decided_in_this_method": true, "net_moment_μB_per_formula_unit": 0.0, "site_moments_μB": {"U": [1.79, -1.79], "Te1": [0.06, -0.06], "Te2": [0.08, -0.08]}, "with_spin_orbit": {"sizes_of_spin_moments_μB": {"U": 1.59}}, "without_it_on_the_same_k_points": {"sizes_of_spin_moments_μB": {"U": 1.79}}, "list_of_orders": [{"order": "the ground state's order (spins opposed in none of the U–U pairs at 7.88 Å and all at 8.26 Å)", "energy_meV_per_magnetic_atom": -19.9}, {"order": "spins opposed in half of the U–U pairs at 7.88 Å and none at 8.26 Å", "energy_meV_per_magnetic_atom": -17.2}, {"order": "spins opposed in all of the U–U pairs at 7.88 Å and all at 8.26 Å", "energy_meV_per_magnetic_atom": -14.9}, {"order": "spins opposed in all of the U–U pairs at 7.88 Å and none at 8.26 Å", "energy_meV_per_magnetic_atom": -14.0}, {"order": "parallel spins", "energy_meV_per_magnetic_atom": 0}]}, "ground_state": {"method": "r²SCAN+rVV10", "program": "dft", "energy_above_hull_meV_per_atom": 0}, "notes_on_the_results": {"notes": ["By their coarse meshes of k-points, the list's energies can be several meV off.", "Spins are parallel out to 7.93 Å, and opposed in all of the U–U pairs at 8.25 Å and in all at 9.48 Å. The spins form alternating (001) layers, 7.8 Å apart. With its spins parallel, the net moment is 1.00 μB per formula unit, which counts the spin outside the spheres too.", "This is the lowest state found from seven collinear starts. The list's distances and energies, per U, are from rougher runs with fewer k-points, on the structure relaxed from parallel spins. With the two compared states relaxed and with the full k-points, this state lies 21 meV per U below parallel spins. The list leaves out further states, from −11.0 up.", "The ground state's band edges weren't searched for again with spin–orbit coupling, so its gap with that may be too wide."]}}